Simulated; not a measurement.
{"formula": "Nb3Fe8Rh", "space_group": "P3m1", "property": "magnetic ground state among collinear orders", "method": {"name": "r²SCAN", "program": "dft", "known_error": "On metals of V to Ni other than oxides and halides in our tests, it told rightly whether a magnet has a net moment or is an antiferromagnet in 82 of 96, made strong magnets' net moments 14% too large on average, and gave moments to 13 of 22 that have no magnetic order. Its competing phases and elements may have used any of our builds. Put on one zero, their energies agreed within 0.13 meV per atom in nine of ten, but about one magnetic run in fifty ended in another state."}, "notes": ["The moments are spins alone, and a site's is that within a sphere whose radius is about 0.4 of its atom's shortest bond.", "A label such as Nb1 counts that element's sites, in the structure's order.", "The polarisation is averaged over about 0.1 eV.", "Moments that are too large can reverse the polarisation's sign, as they do in iron.", "r²SCAN puts the magnetic metals Cr, Fe and Co too low in energy beside many of their compounds, so one that has been made can seem unstable, most of all where that element is among its competing phases.", "In our tests r²SCAN made most magnetic metals' net moments too large, a few by over half. A weak moment can be several times too large, and even a large one may not be real."], "caution": "Some of these results are doubtful; see the notes after them.", "values": {"magnetic_order": "ferrimagnetic", "kind_of_order_is_decided_in_this_method": true, "net_moment_μB_per_formula_unit": 17.88, "magnetisation_T": 1.3, "site_moments_μB": {"Nb1": -0.61, "Nb2": -0.43, "Nb3": -0.44, "Fe1": 2.59, "Fe2": 2.66, "Fe3": 2.54, "Fe4": 2.48, "Rh": 0.65}, "spin_polarisation_at_fermi_level_percent": 4, "list_of_orders": [{"order": "parallel spins on Fe1, Fe2, Fe3 and Fe4 with Nb1 opposed", "energy_meV_per_magnetic_atom": 0}, {"order": "spins opposed in none of the Fe3–Fe3 pairs at 2.38 Å, all of the Fe1–Fe3 pairs at 2.42 Å, none of the Fe2–Fe4 pairs at 2.42 Å, none of the Fe2–Fe3 pairs at 2.44 Å and none of the Fe1–Fe4 pairs at 2.44 Å", "energy_meV_per_magnetic_atom": 16.2}, {"order": "spins opposed in none of the Fe3–Fe3 pairs at 2.38 Å, none of the Fe1–Fe3 pairs at 2.42 Å, none of the Fe2–Fe4 pairs at 2.42 Å, none of the Fe2–Fe3 pairs at 2.44 Å and all of the Fe1–Fe4 pairs at 2.44 Å", "energy_meV_per_magnetic_atom": 32}]}, "structure": {"cell": {"a": 4.84, "c": 7.896}, "sites": [["Nb", "1a", 0, 0, 0], ["Nb", "1a", 0, 0, 0.3913], ["Nb", "1b", "1/3", "2/3", 0.5333], ["Fe", "1c", "2/3", "1/3", 0.4508], ["Fe", "1c", "2/3", "1/3", 0.9524], ["Fe", "3d", 0.4972, 0.5028, 0.2028], ["Fe", "3d", 0.835, 0.165, 0.703], ["Rh", "1b", "1/3", "2/3", 0.9018]], "relaxed_in": "r²SCAN", "starting_structure": "a calculated one from the Alexandria database"}, "ground_state": {"method": "r²SCAN", "program": "dft", "energy_above_hull_meV_per_atom": 62}, "notes_on_the_results": {"notes": ["By their coarse meshes of k-points, the list's energies can be several meV off.", "This is the lowest state found from 21 collinear starts. The list's distances and energies, per Fe, are from rougher runs with fewer k-points, on the structure relaxed from parallel spins. With the two compared states relaxed and with the full k-points, the best other state whose large spins aren't parallel lies 6.3 meV per Fe higher. The list leaves out further states, from +33 up.", "The best other state, which lay at +16.2 meV per Fe in the rougher runs, has relaxed into a structure that differs from the ground state's by shifts of up to 0.11 Å. A start with parallel spins that is relaxed from there reaches no clearly lower form."]}}